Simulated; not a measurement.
{"title": "Co-reactant's ligand exchange, on α-cristobalite SiO₂(101) with 4.9 single silanols per nm²: first AlMe₂(OiPr) monomer binds at O–H and loses Me as CH₄; and in this step NH₃ replaces the grafted group's Me with NH₂, releasing CH₄", "sort": "co-reactant's ligand exchange", "process": "Steps of this sort occur in a co-reactant's half-cycle of atomic layer deposition. These molecules and this surface are one of many combinations that were calculated for comparison, and need not be a working process.", "equation": "O–AlMe(OiPr)* + NH₃ → O–Al(NH₂)(OiPr)* + CH₄", "notation": "A star marks what is bound to the surface. The atoms before a grafted atom count the surface's hydrogens that its ligands have taken, and it may be bonded to more. Me is methyl and OiPr is isopropoxo.", "surface": "α-cristobalite SiO₂(101) with 4.9 single silanols per nm², carrying the product of O–H* + AlMe₂(OiPr) → O–AlMe(OiPr)* + CH₄. Its Al atom is bonded to one O and one OH of the face's own", "molecules": ["AlMe₂(OiPr), isopropoxodimethylaluminium (DMAI)", "NH₃, ammonia", "CH₄, methane"], "series": [{"series": "on several surfaces: first AlMe₂(OiPr) monomer binds at X–H and loses Me as CH₄; and in this step NH₃ replaces the grafted group's Me with NH₂, releasing CH₄", "what_changes": "the surface", "here": "α-cristobalite SiO₂(101) with 4.9 single silanols per nm²"}, {"series": "on α-cristobalite SiO₂(101) with 4.9 single silanols per nm²: first a precursor of Al binds at O–H and loses Me as CH₄; and in this step NH₃ replaces the grafted group's Me with NH₂, releasing CH₄", "what_changes": "the rest of the precursor", "here": "AlMe₂(OiPr) monomer"}, {"series": "on α-cristobalite SiO₂(101) with 4.9 single silanols per nm²: first AlMe₂(OiPr) monomer binds at O–H and loses Me as CH₄; and in this step NH₃ replaces the grafted group's L with NH₂, releasing HL", "what_changes": "which ligand L reacts", "here": "Me"}, {"series": "on α-cristobalite SiO₂(101) with 4.9 single silanols per nm²: first AlMe₂(OiPr) monomer binds at O–H and loses Me as CH₄; and in this step HY replaces the grafted group's Me with Y, releasing CH₄", "what_changes": "the molecule HY", "here": "NH₃"}], "method": {"slab": "The slab was cut from the bulk crystal, with two sheets of tetrahedra. Its lowest layers are held at the bulk's places, and their cut bonds are capped with H. Its top was annealed with the learned potential PET-MAD-S 1.6, and r²SCAN+rVV10 then chose among several forms. The cell has r²SCAN+rVV10's own lattice constants. For this record DFT relaxed all but the 40 held atoms of the slab's 127 (AlSi₃₂C₄H₂₅O₆₅), in a periodic cell of 12.86 by 12.86 Å at 99° (1.63 nm²) that is 27.5 Å high.", "dft": "Plane-wave PAW DFT in our DFT code, with a cutoff of 540 eV (around which the plane waves fade out), the Γ point alone, Gaussian smearing of 0.01 eV and a dipole correction. Each gas is one molecule in a box, at the same cutoff. Structures were converged on r²SCAN+rVV10's own forces, to 0.03 eV/Å unless a doubt says otherwise, by our optimiser, in which a learned potential only chooses the next point. Each energy is then a single point with a search for lower electronic states, magnetic ones included. The values in HSE06-D3(BJ), rev-vdW-DF2, RPBE and ωB97M-V are such single points on r²SCAN+rVV10's structures, and not those methods' own minima or saddles. RPBE has no dispersion term, so can put a state that dispersion binds, as it does a large adsorbed molecule, far too high.", "search": "Paths were searched with the potential PET-MAD (PET-MAD-S 1.6, learned from r²SCAN without spin), with D3(BJ) added. From 3 choices of reacting atoms it relaxed 215 poses with the bonds half made, tried to climb from 32 of them to saddles, and drove the bonds from 20 other starts, and found 36 paths, repeats included. The choices were of these sorts: at the grafted Al, with the molecule's hydrogen going straight to the Me; at the grafted Al, with the molecule's proton passed on by an OH bonded to one Si; at the grafted Al, with the molecule's proton passed on by an OH bonded to one Al and one Si. A second learned potential made 144 further searches for saddles and relaxed 200 poses of the adsorbed gas. The path that is given began as the second potential's proposal. 5 of the lowest paths were then tried in DFT. The record gives one that runs downhill from the gas if there is one, and otherwise the lowest, preferring those without side reactions. Each saddle has a negative curvature in DFT, and was followed down on both sides. A lower path, or another reaction altogether, may exist. Any barrier between the gas and the path's start wasn't searched for in DFT. For the adsorbed gas, DFT also began from a like step's form, with this step's elements put in and relaxed on a learned potential.", "clusters": "A value “on a cluster” is the slab's in ωB97M-V, plus the named method's less ωB97M-V's on CH16AlNO4Si2, which is cut from each structure around the reacting atoms, with H on its 8 cut bonds. A gas is its own cluster. Those runs are our DFT code's, all-electron and scalar-relativistic, with the functionals in x2c-TZVPPall with added diffuse functions, and with no counterpoise correction. CCSD(T) is on restricted Hartree–Fock orbitals, with a frozen core and frozen natural orbitals, in x2c-TZVPPall, and MP2 adds the step to x2c-QZVPPall with diffuse functions, without extrapolating. Whatever the cluster leaves out, such as most of a molecule's binding by dispersion, stays the hybrid's. As a test of the cut, the change from r²SCAN+rVV10 to ωB97M-V in the barrier differs by 0.01 eV between cluster and slab, or 1% of that value.", "zero_point_terms": "They are harmonic, from the vibrations of 13 atoms at and around the reacting bonds, with all the others held. Each is for r²SCAN+rVV10's own states, and needn't suit a method whose value is between others.", "warnings": "The optimiser's points go through the program's interface for dynamics, which can warn of a trajectory's energy whenever the search jumps to an unrelated structure. A real change of electronic state at a given structure shows against its single point, and is then listed as a doubt."}, "known_errors": ["This sort of step missed our check against measurements. Against 4 measured apparent activation energies, of silanes with silica's OH and of water with Al–CH₃, with zero-point terms added, r²SCAN+rVV10 was off by 0.27 eV on average (31% of their mean size), and too low in 2. On the same structures the error was 0.26 eV (30%) in HSE06-D3(BJ), 0.28 eV (33%) in rev-vdW-DF2, 0.48 eV (56%) in RPBE. Of 5 differences over 0.3 eV between those cases, r²SCAN+rVV10 had the right sign in 3, and was off by 0.45 eV (55%) on average. One reference was measured in supercritical CO₂, and one is our slope through two measured rates. No barrier of a metal precursor, or on a nitride, was checked. As a rough test of energies, one molecule's ligand exchanges in r²SCAN+rVV10 released this share of a whole cycle's measured heat, which includes the film's condensation: 72% for Al₂O₃.", "In 97 random steps of this kind, searched with one potential, a second search with twice the tries found a path more than 0.1 eV lower, or one with no barrier, in 16, where barriers averaged 0.9 eV. Three slower ones hadn't ended, and neither search can find a mechanism that wasn't among its routes.", "On our structures, mostly of non-metals, VASP's single points repeated 133 of r²SCAN+rVV10's barriers to 0.008 eV on average (1% of their mean size), and 159 reaction energies to 0.012 eV (1%). A finer k-mesh moved such values by under 0.01 eV on average (under 1%), and by 0.17 eV at most.", "Energies are electronic ones, extrapolated to no smearing, with no zero-point, thermal or entropy terms and no spin–orbit coupling. They hold for this slab and coverage, and the slab's size wasn't varied for this case."], "reacting_bonds": {"site_and_mechanism": "at the grafted Al, with the molecule's hydrogen going straight to the Me", "bonds_to_form": ["H129–C113", "Al112–N128"], "bonds_to_break": ["N128–H129", "Al112–C113"]}, "outcome": "One saddle was found on the path.", "values": [{"quantity": "barrier", "definition": "The energy of the saddle less that of the adsorbed complex. The path itself starts 0.24 eV above the latter, and no barrier between those two was calculated.", "eV": {"r²SCAN+rVV10": 1.79, "CCSD(T) on a cluster": 1.99, "HSE06-D3(BJ)": 1.85, "rev-vdW-DF2": 1.75, "RPBE": 1.75, "ωB97M-V": 1.94}, "agreement": "The slab's 4 methods with dispersion span 0.19 eV, or 11% of r²SCAN+rVV10's value.", "zero_point_term_to_add_eV": {"r²SCAN+rVV10": -0.18}}, {"quantity": "saddle's energy from the gas", "definition": "The energy of the saddle less that of the reactants apart. It's negative where the saddle lies below the gas's level.", "eV": {"r²SCAN+rVV10": 0.74, "CCSD(T) on a cluster": 1.01, "HSE06-D3(BJ)": 0.81, "rev-vdW-DF2": 0.78, "RPBE": 1.02, "ωB97M-V": 0.96}, "agreement": "The slab's 4 methods with dispersion agree on the sign, and span 0.22 eV, or 30% of r²SCAN+rVV10's value. RPBE, without dispersion, has the same sign as r²SCAN+rVV10.", "zero_point_term_to_add_eV": {"r²SCAN+rVV10": -0.05}}, {"quantity": "reverse barrier", "definition": "The energy of the saddle less that of the path's end.", "eV": {"r²SCAN+rVV10": 1.64, "CCSD(T) on a cluster": 1.86, "HSE06-D3(BJ)": 1.66, "rev-vdW-DF2": 1.59, "RPBE": 1.57, "ωB97M-V": 1.78}, "agreement": "The slab's 4 methods with dispersion span 0.19 eV, or 12% of r²SCAN+rVV10's value.", "zero_point_term_to_add_eV": {"r²SCAN+rVV10": -0.11}}, {"quantity": "adsorption energy", "definition": "The energy of the adsorbed complex less that of the reactants apart. It's negative where the gas binds. The value includes a change of the surface's own, in which O104–Al112 parted. Only places near the reacting sites were searched.", "eV": {"r²SCAN+rVV10": -1.05, "CCSD(T) on a cluster": -0.98, "HSE06-D3(BJ)": -1.04, "rev-vdW-DF2": -0.97, "RPBE": -0.73, "ωB97M-V": -0.98}, "agreement": "The slab's 4 methods with dispersion agree on the sign, and span 0.08 eV, or 8% of r²SCAN+rVV10's value. RPBE, without dispersion, has the same sign as r²SCAN+rVV10.", "zero_point_term_to_add_eV": {"r²SCAN+rVV10": 0.13}}, {"quantity": "reaction energy", "definition": "The energy of the products apart less that of the reactants apart. It's negative where the step releases energy. The surface after was relaxed from this path's end, and may not be in its lowest form.", "eV": {"r²SCAN+rVV10": -0.73, "CCSD(T) on a cluster": -0.68, "HSE06-D3(BJ)": -0.67, "rev-vdW-DF2": -0.67, "RPBE": -0.67, "ωB97M-V": -0.65}, "agreement": "The slab's 4 methods with dispersion agree on the sign, and span 0.08 eV, or 11% of r²SCAN+rVV10's value. RPBE, without dispersion, has the same sign as r²SCAN+rVV10.", "zero_point_term_to_add_eV": {"r²SCAN+rVV10": 0.03}}, {"quantity": "reaction energy to the lowest product found", "definition": "The same equation's energy, to the lowest product of a separate search over sites and conformers, which a learned potential proposed and DFT relaxed. No path to that product was calculated. This case's series take this value. Its route or site, before it relaxed: at the grafted Al, with the molecule's proton passed on by an OH bonded to one Si. In it O97 is bonded to H129 and Si73; Al112 is bonded to O98, O120, N128 and O104; N128 is bonded to H130, H131 and Al112; H129 is bonded to O97.", "eV": {"r²SCAN+rVV10": -0.95, "HSE06-D3(BJ)": -0.86, "rev-vdW-DF2": -0.87, "RPBE": -0.73, "ωB97M-V": -0.9}, "agreement": "The slab's 4 methods with dispersion agree on the sign, and span 0.09 eV, or 9% of r²SCAN+rVV10's value. RPBE, without dispersion, has the same sign as r²SCAN+rVV10."}, {"quantity": "reaction energy before anything leaves", "definition": "The energy of the path's end less that of the reactants apart.", "eV": {"r²SCAN+rVV10": -0.9, "CCSD(T) on a cluster": -0.85, "HSE06-D3(BJ)": -0.84, "rev-vdW-DF2": -0.81, "RPBE": -0.56, "ωB97M-V": -0.82}, "agreement": "The slab's 4 methods with dispersion agree on the sign, and span 0.09 eV, or 10% of r²SCAN+rVV10's value. RPBE, without dispersion, has the same sign as r²SCAN+rVV10.", "zero_point_term_to_add_eV": {"r²SCAN+rVV10": 0.06}}, {"quantity": "desorption energy of what leaves", "definition": "The energy of the products apart less that of the path's end. It includes the surface's relaxation afterwards, and no barrier to it was searched for.", "eV": {"r²SCAN+rVV10": 0.16, "CCSD(T) on a cluster": 0.17, "HSE06-D3(BJ)": 0.17, "rev-vdW-DF2": 0.14, "RPBE": -0.11, "ωB97M-V": 0.17}, "agreement": "The slab's 4 methods with dispersion agree on the sign, and span 0.03 eV, or 19% of r²SCAN+rVV10's value. RPBE, without dispersion, has the opposite sign to r²SCAN+rVV10.", "zero_point_term_to_add_eV": {"r²SCAN+rVV10": -0.03}}], "rate_constants": {"about": "log₁₀ of rates in s⁻¹ over one saddle at one site, by harmonic transition-state theory. Each takes its method's energies, and r²SCAN+rVV10's quantum vibrations of the atoms that the zero-point terms cover, with those under 50 cm⁻¹ raised to that. The spread is that of the methods with dispersion. It isn't the whole error, since tunnelling, other paths, anharmonic motion and the other atoms' entropy are left out. None is given where a barrier is too low for the theory, or from a molecule that the method binds by under 3kT. They haven't been checked against measurements, and aren't rates of growth or etching.", "tables": [{"of": "From the gas over the saddle. It's for a free site and an ideal gas at 1 Torr, and holds while adsorbed molecules mostly desorb again. None is given where they would mostly fill the site.", "rates": [{"celsius": 200, "log10_per_second": {"r²SCAN+rVV10": -4.8, "CCSD(T) on a cluster": -7.8, "HSE06-D3(BJ)": -5.6, "rev-vdW-DF2": -5.2, "RPBE": -7.8, "ωB97M-V": -7.2}, "spread_in_decades": 3.0}, {"celsius": 300, "log10_per_second": {"r²SCAN+rVV10": -3.5, "CCSD(T) on a cluster": -5.9, "HSE06-D3(BJ)": -4.2, "rev-vdW-DF2": -3.8, "RPBE": -5.9, "ωB97M-V": -5.5}, "spread_in_decades": 2.4}, {"celsius": 400, "log10_per_second": {"r²SCAN+rVV10": -2.6, "CCSD(T) on a cluster": -4.6, "HSE06-D3(BJ)": -3.1, "rev-vdW-DF2": -2.8, "RPBE": -4.6, "ωB97M-V": -4.2}, "spread_in_decades": 2.0}]}, {"of": "From the adsorbed complex over the saddle. The molecule can desorb instead, so this doesn't rank gases by how readily they react.", "rates": [{"celsius": 100, "log10_per_second": {"r²SCAN+rVV10": -9.1, "CCSD(T) on a cluster": -11.8, "HSE06-D3(BJ)": -9.9, "rev-vdW-DF2": -8.5, "RPBE": -8.6, "ωB97M-V": -11.1}, "spread_in_decades": 3.3}, {"celsius": 200, "log10_per_second": {"r²SCAN+rVV10": -4.4, "CCSD(T) on a cluster": -6.5, "HSE06-D3(BJ)": -5.0, "rev-vdW-DF2": -3.9, "RPBE": -3.9, "ωB97M-V": -6.0}, "spread_in_decades": 2.6}, {"celsius": 300, "log10_per_second": {"r²SCAN+rVV10": -1.3, "CCSD(T) on a cluster": -3.1, "HSE06-D3(BJ)": -1.8, "rev-vdW-DF2": -0.9, "RPBE": -0.9, "ωB97M-V": -2.6}, "spread_in_decades": 2.2}, {"celsius": 400, "log10_per_second": {"r²SCAN+rVV10": 0.9, "CCSD(T) on a cluster": -0.6, "HSE06-D3(BJ)": 0.5, "rev-vdW-DF2": 1.2, "RPBE": 1.2, "ωB97M-V": -0.2}, "spread_in_decades": 1.8}]}, {"of": "Backwards from the path's end over the saddle. The molecule can desorb instead, so this doesn't rank gases by how readily they react.", "rates": [{"celsius": 100, "log10_per_second": {"r²SCAN+rVV10": -9.3, "CCSD(T) on a cluster": -12.3, "HSE06-D3(BJ)": -9.5, "rev-vdW-DF2": -8.6, "RPBE": null, "ωB97M-V": -11.2}, "spread_in_decades": 3.7}, {"celsius": 200, "log10_per_second": {"r²SCAN+rVV10": -5.0, "CCSD(T) on a cluster": -7.3, "HSE06-D3(BJ)": -5.1, "rev-vdW-DF2": null, "RPBE": null, "ωB97M-V": -6.5}}]}]}, "states": {"about": "All of these are r²SCAN+rVV10's, unless a key names another method. An atom's number is its place in the cell, and a bonded neighbour is any atom within about 1.3 times the sum of the covalent radii, which at a saddle can be a mere contact. Energies count from the surface before the step, with any arriving gas far away. An imaginary wavenumber is from DFT's curvature along a direction that the optimiser's model gave, so its size is a lower limit. Stiff vibrations are the harmonic ones above 1300 cm⁻¹, of the atoms around the reacting bonds alone. A slab's gap and edges are those of the whole thin slab at its k-points, surface states and underside included, so they aren't the material's own. Where a molecule has no bound empty level, its LUMO is a state of its box. The dipole is the whole cell's, and is positive where its positive end is on top.", "in_order": [{"state": "the surface before the step", "is": "a minimum", "lengths_Å": {"Al112–C113": 1.94}, "stiff_vibrations_per_cm": [1450, 1453, 3012, 3077, 3087, 3659], "bonded_neighbours_Å": {"Al112": "O98 1.73, O120 1.74, O104 1.99, C113 1.94", "C113": "H115 1.09, H116 1.09, H114 1.09, Al112 1.94"}, "bader_charges_e": {"Al112": 2.52, "C113": -0.74}, "gap_eV": {"r²SCAN+rVV10": 5.28, "HSE06-D3(BJ)": 6.23}, "band_edges_from_the_vacuum_eV": {"r²SCAN+rVV10": {"highest_filled": -6.73, "lowest_empty": -1.45}, "HSE06-D3(BJ)": {"highest_filled": -7.49, "lowest_empty": -1.26}}, "dipole_e_Å": 0.06}, {"state": "the arriving gas", "is": "a molecule of NH₃", "lengths_Å": {"N128–H129": 1.01}, "stiff_vibrations_per_cm": [1670, 1671, 3475, 3592, 3594], "bonded_neighbours_Å": {"N128": "H131 1.01, H129 1.01, H130 1.01", "H129": "N128 1.01"}, "bader_charges_e": {"N128": -1.05, "H129": 0.35}, "homo_lumo_gap_eV": {"r²SCAN+rVV10": 6.23, "HSE06-D3(BJ)": 6.76}}, {"state": "the adsorbed complex", "is": "a minimum off the path, the lowest that was found with the gas whole, which may lie at another site", "energy_eV": -1.05, "lengths_Å": {"N128–H129": 1.03, "N128–Al112": 2.0, "H129–Al112": 2.53}, "bonded_neighbours_Å": {"Al112": "O98 1.72, O120 1.77, C113 1.94, N128 2.00", "N128": "H130 1.01, H131 1.02, H129 1.03, Al112 2.00", "H129": "N128 1.03"}, "bader_charges_e": {"Al112": 2.51, "N128": -1.28, "H129": 0.47, "sum over the atoms from the gas": 0.02}, "gap_eV": {"r²SCAN+rVV10": 5.68, "HSE06-D3(BJ)": 6.44}, "dipole_e_Å": 0.55, "other_bonds_since_the_reactants": "O104–Al112 parted"}, {"state": "the path's start", "is": "a minimum", "energy_eV": -0.81, "lengths_Å": {"H129–C113": 3.44, "Al112–N128": 2.02, "N128–H129": 1.02, "Al112–C113": 1.95}, "bonded_neighbours_Å": {"Al112": "O98 1.72, O120 1.75, C113 1.95, N128 2.02", "C113": "H116 1.09, H114 1.09, H115 1.09, Al112 1.95", "N128": "H130 1.01, H129 1.02, H131 1.02, Al112 2.02", "H129": "N128 1.02"}, "bader_charges_e": {"Al112": 2.52, "C113": -0.73, "N128": -1.22, "H129": 0.41, "sum over the atoms from the gas": 0.03}, "gap_eV": {"r²SCAN+rVV10": 5.44, "HSE06-D3(BJ)": 6.15}, "dipole_e_Å": 0.57, "other_bonds_since_the_reactants": "O104–Al112 parted"}, {"state": "the saddle", "is": "a saddle", "energy_eV": 0.74, "lengths_Å": {"H129–C113": 1.41, "Al112–N128": 1.87, "N128–H129": 1.38, "Al112–C113": 2.13}, "angles_deg": {"N128–H129–C113": 154, "Al112–C113–H129": 56, "H129–N128–Al112": 64, "C113–Al112–N128": 86}, "imaginary_wavenumber_per_cm": 1324, "bonded_neighbours_Å": {"Al112": "O98 1.70, O120 1.72, H129 1.78, N128 1.87, C113 2.13", "C113": "H115 1.09, H114 1.09, H116 1.09, Al112 2.13", "N128": "H130 1.01, H131 1.01, Al112 1.87", "H129": "Al112 1.78"}, "bader_charges_e": {"Al112": 2.56, "C113": -0.62, "N128": -1.42, "H129": 0.35}, "gap_eV": {"r²SCAN+rVV10": 5.39, "HSE06-D3(BJ)": 6.13}, "dipole_e_Å": 0.61, "other_bonds_since_the_reactants": "O104–Al112 parted"}, {"state": "the path's end", "is": "a minimum", "energy_eV": -0.9, "lengths_Å": {"H129–C113": 1.09, "Al112–N128": 1.83, "N128–H129": 4.71, "Al112–C113": 4.11}, "bonded_neighbours_Å": {"Al112": "O120 1.70, O98 1.72, O105 1.97, N128 1.83", "C113": "H116 1.09, H115 1.09, H114 1.09, H129 1.09", "N128": "H130 1.01, H131 1.01, Al112 1.83", "H129": "C113 1.09"}, "bader_charges_e": {"Al112": 2.57, "C113": 0.01, "N128": -1.48, "H129": -0.01}, "gap_eV": {"r²SCAN+rVV10": 5.1, "HSE06-D3(BJ)": 6.07}, "dipole_e_Å": 0.09, "other_bonds_since_the_reactants": "O105–Al112 formed, and O104–Al112 parted"}, {"state": "the surface after the step", "is": "a minimum", "lengths_Å": {"Al112–N128": 1.83}, "stiff_vibrations_per_cm": [1576, 3495, 3569, 3790], "bonded_neighbours_Å": {"Al112": "O120 1.70, O98 1.72, O105 1.97, N128 1.83", "N128": "H130 1.01, H131 1.01, Al112 1.83"}, "bader_charges_e": {"Al112": 2.57, "N128": -1.48}, "gap_eV": {"r²SCAN+rVV10": 5.1, "HSE06-D3(BJ)": 6.08}, "band_edges_from_the_vacuum_eV": {"r²SCAN+rVV10": {"highest_filled": -6.52, "lowest_empty": -1.42}, "HSE06-D3(BJ)": {"highest_filled": -7.33, "lowest_empty": -1.25}}, "dipole_e_Å": 0.09, "other_bonds_since_the_reactants": "O105–Al112 formed, and O104–Al112 parted"}, {"state": "the leaving gas", "is": "a molecule of CH₄", "lengths_Å": {"H129–C113": 1.09}, "bonded_neighbours_Å": {"C113": "H115 1.09, H129 1.09, H114 1.09, H116 1.09", "H129": "C113 1.09"}, "bader_charges_e": {"C113": 0.02, "H129": -0.01}, "homo_lumo_gap_eV": {"r²SCAN+rVV10": 9.74, "HSE06-D3(BJ)": 10.18}}]}, "structures": {"about": "Positions in Å of the reacting groups and the atoms that hold them, with the vacuum along +z. The slab is periodic in its plane, so two bonded atoms may be printed a cell apart. The minima and saddles are r²SCAN+rVV10's.", "the path's start": "O98 1.30 11.26 13.81; O105 0.86 14.87 14.22; Al112 1.76 11.69 15.42; C113 2.51 10.32 16.58; H114 2.82 9.45 16.00; H115 1.81 9.95 17.34; H116 3.40 10.67 17.12; O120 2.36 13.32 15.56; N128 -0.15 12.11 15.96; H129 -0.74 11.29 16.02; H130 -0.24 12.62 16.83; H131 -0.55 12.70 15.23", "the saddle": "O98 1.30 11.21 13.87; O105 0.91 14.87 14.24; Al112 1.82 11.69 15.41; C113 2.96 10.18 16.38; H114 3.09 9.51 15.52; H115 2.92 9.53 17.25; H116 3.86 10.79 16.51; O120 2.50 13.26 15.56; N128 0.51 11.32 16.70; H129 1.67 10.57 16.79; H130 0.31 11.93 17.48; H131 -0.33 10.80 16.46", "the path's end": "O98 1.20 11.55 13.72; O105 1.25 14.54 14.15; Al112 0.85 12.76 14.89; C113 2.67 9.27 16.08; H114 2.13 8.34 15.91; H115 3.72 9.04 16.27; H116 2.58 9.89 15.19; O120 1.84 13.03 16.24; N128 -0.93 12.88 15.32; H129 2.25 9.79 16.93; H130 -1.08 13.11 16.30; H131 -1.46 12.03 15.15"}, "run_times": ["search for the lowest product with the learned potential PET-MAD and D3(BJ), 2 runs (131 to 132 atoms): 656 to 746 s each on 16 vCPUs (AMD EPYC).", "first guesses at the step's saddles with the learned potential PET-MAD and D3(BJ), 2 runs (131 to 132 atoms): 514 to 565 s each on 16 vCPUs (AMD EPYC).", "relaxations with a learned potential, and not DFT, 3 runs (126 to 131 atoms): 30 to 65 s each on one shared H100.", "checks of the proposed structures with the learned potential PET-MAD and D3(BJ), 3 runs (131 to 132 atoms): 47 to 573 s each on 8 vCPUs (AMD EPYC, Intel Xeon).", "r²SCAN+rVV10 relaxation in our DFT code, with the learned potential PET-MAD choosing the steps, 17 runs (112 to 131 atoms): 32 to 312 s each on 16 vCPUs (AMD EPYC, AMD EPYC 9755, Intel Xeon).", "r²SCAN+rVV10 single point in our DFT code, with a search for lower electronic states, 20 runs (112 to 131 atoms): 43 to 179 s each on 16 vCPUs (AMD EPYC, AMD EPYC 9755, Intel Xeon).", "r²SCAN+rVV10 relaxation of a molecule in our DFT code, with the learned potential PET-MAD choosing the steps, 4 runs (4 to 20 atoms): 14 to 46 s each on 8 vCPUs (AMD EPYC, Intel Xeon).", "r²SCAN+rVV10 single point of a molecule in our DFT code, with a search for lower electronic states, 4 runs (4 to 20 atoms): 18 to 83 s each on 8 vCPUs (AMD EPYC, Intel Xeon).", "search for the step's paths with the learned potential PET-MAD and D3(BJ) (131 atoms): 7,376 s on 16 vCPUs (AMD EPYC).", "searches for saddles and their ends with a learned potential, and not DFT, 3 runs (131 atoms): 14 to 684 s each on one shared H100.", "turning groups about their bonds, with no energies: 4 s on 4 vCPUs (AMD EPYC).", "r²SCAN+rVV10 search for saddles and their ends in our DFT code, with the learned potential PET-MAD choosing the steps (131 atoms): 1,972 s on 16 vCPUs (AMD EPYC 9755).", "rev-vdW-DF2 single point in our DFT code, with a search for lower electronic states, 2 runs (126 to 127 atoms): 61 to 75 s each on 16 vCPUs (AMD EPYC, Intel Xeon).", "RPBE single point in our DFT code, with a search for lower electronic states, 2 runs (126 to 127 atoms): 35 to 49 s each on 16 vCPUs (AMD EPYC).", "HSE06-D3(BJ) single point in our DFT code, with a search for lower electronic states (126 atoms): 352 s on 16 vCPUs (Intel Xeon).", "ωB97M-V single point in our DFT code, with a search for lower electronic states (126 atoms): 1,102 s on 16 vCPUs (Intel Xeon).", "rev-vdW-DF2 single point of a molecule in our DFT code, with a search for lower electronic states, 2 runs (4 to 5 atoms): 10 to 23 s each on 8 vCPUs (AMD EPYC, Intel Xeon).", "RPBE single point of a molecule in our DFT code, with a search for lower electronic states, 2 runs (4 to 5 atoms): 6 to 61 s each on 8 vCPUs (AMD EPYC, Intel Xeon).", "HSE06-D3(BJ) single point of a molecule in our DFT code, with a search for lower electronic states, 2 runs (4 to 5 atoms): 11 to 34 s each on 8 vCPUs (AMD EPYC, Intel Xeon).", "ωB97M-V single point of a molecule in our DFT code, with a search for lower electronic states, 2 runs (4 to 5 atoms): 31 to 222 s each on 8 vCPUs (AMD EPYC, Intel Xeon).", "HSE06-D3(BJ) single point in our DFT code, with a search for lower electronic states (127 atoms): 17 s on one H200.", "ωB97M-V single point in our DFT code, with a search for lower electronic states (127 atoms): 30 s on one H100.", "rev-vdW-DF2 single points on 5 structures in our DFT code, with a search for lower electronic states (131 atoms): 539 s on 16 vCPUs (AMD EPYC 9755).", "RPBE single points on 5 structures in our DFT code, with a search for lower electronic states (131 atoms): 285 s on 16 vCPUs (AMD EPYC 9755).", "HSE06-D3(BJ) single points on 5 structures in our DFT code, with a search for lower electronic states (131 atoms): 70 s on one H100.", "ωB97M-V single points on 5 structures in our DFT code, with a search for lower electronic states (131 atoms): 139 s on one H100.", "r²SCAN+rVV10 force constants by finite differences in our DFT code, 6 runs (126 to 131 atoms): 657 to 2,258 s each on 16 vCPUs (AMD EPYC, AMD EPYC 9755, Intel Xeon).", "r²SCAN+rVV10 force constants by finite differences in our DFT code, 2 runs (4 to 5 atoms): 44 to 433 s each on 8 vCPUs (AMD EPYC, Intel Xeon).", "search for paths from the adsorbed complex with the learned potential PET-MAD and D3(BJ) (131 atoms): 4,123 s on 8 vCPUs (AMD EPYC 9755).", "r²SCAN+rVV10 search for a saddle in our DFT code, with the learned potential PET-MAD choosing the steps, 2 runs (131 atoms): 279 to 285 s each on 16 vCPUs (AMD EPYC 9755).", "single points of a molecule or a capped cluster in HSE06-D3(BJ), ωB97M-V, r²SCAN+rVV10, in a triple-zeta basis, in our DFT code, 8 runs (4 to 25 atoms): 3 to 36 s each on 8 vCPUs (AMD EPYC, AMD EPYC 9755, Intel Xeon).", "CCSD(T) of a molecule or a capped cluster in a triple-zeta basis, with MP2 in a quadruple-zeta one, in our DFT code, 6 runs (20 to 25 atoms): 82 to 222 s each on 16 vCPUs (AMD EPYC, AMD EPYC 9755, Intel Xeon).", "CCSD(T) of a molecule or a capped cluster in a triple-zeta basis, with MP2 in a quadruple-zeta one, in our DFT code, 2 runs (4 to 5 atoms): 5 to 6 s each on 8 vCPUs (AMD EPYC, Intel Xeon)."]}